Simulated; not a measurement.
{"formula": "SrAuSi3", "space_group": "I4mm", "property": "phonon spectrum", "method": {"name": "harmonic phonons by finite displacements in r²SCAN", "program": "The DFT code for the forces and phonopy 4.13 for the interpolation, with our own scripts for the force constants and sums", "known_error": "In our tests on crystals that r²SCAN makes metals without moments, the entropy at 298 K was typically 2% from the measured one and at worst 13% too low (13 crystals), the highest optical frequency at Γ, without any longitudinal shift, typically 4% and at worst 14% (14), and the zone's boundary wasn't tested."}, "notes": ["The force constants are from frozen waves at 10 distinct wavevectors, on a superlattice that is at least 12 Å across.", "The electrons are smeared by 0.15 eV, which weakens any anomaly that comes from the Fermi surface.", "The sums over the modes are given whether or not the crystal survives to each temperature, and leave out anharmonicity, thermal expansion and the electrons' part.", "The k-points can move a metal's low modes far: in our tests a denser mesh raised one by half in one metal, and made a large imaginary one real in another.", "An instability that the Fermi surface causes between the calculated wavevectors could be missed, as could a weak one to a uniform strain.", "The Debye temperature is that of a Debye spectrum with the same mean frequency, and can lie far from the usual one, which rests on the sound waves.", "The dispersion's lines are in the reciprocal axes of the conventional cell, and run from Γ up to the wave that doubles the primitive cell. A point with * is interpolated, which is least sure for the lowest branches, and can make a real mode imaginary.", "Wavevectors q are in the reciprocal axes of the conventional cell.", "The values leave out spin–orbit coupling."], "values": {"has_imaginary_modes": false, "highest_frequency_cm-1": 356, "optical_frequencies_at_gamma_cm-1": [106, 106, 113, 150, 150, 220, 269, 280, 280, 282, 282, 356], "frequencies_at_zone_boundary_cm-1": {"q = (0, 0, 1)": [68, 68, 98, 100, 100, 125, 142, 142, 240, 271, 282, 282, 294, 294, 325], "q = (1/2, 0, 1/2)": [69, 69, 93, 103, 106, 119, 129, 180, 225, 265, 275, 288, 298, 304, 333], "q = (1/2, 1/2, 0)": [80, 84, 93, 109, 111, 119, 174, 220, 222, 242, 264, 295, 309, 327, 341]}, "dispersion_cm-1": {"(ζ, 0, 0)": {"ζ = 0": [0, 0, 0, 106, 106, 113, 150, 150, 220, 269, 280, 280, 282, 282, 356], "ζ = 1/4*": [44, 53, 72, 106, 106, 113, 141, 154, 224, 260, 278, 284, 290, 295, 350], "ζ = 1/2": [68, 76, 89, 103, 110, 117, 129, 181, 226, 262, 275, 288, 298, 304, 333], "ζ = 3/4*": [71, 73, 90, 102, 111, 119, 136, 163, 239, 267, 280, 292, 294, 299, 327], "ζ = 1": [68, 68, 98, 100, 100, 125, 142, 142, 240, 271, 282, 282, 294, 294, 325]}, "(ζ, ζ, 0)": {"ζ = 0": [0, 0, 0, 106, 106, 113, 150, 150, 220, 269, 280, 280, 282, 282, 356], "ζ = 1/8*": [28, 38, 58, 105, 108, 112, 145, 153, 223, 261, 279, 282, 289, 291, 354], "ζ = 1/4": [54, 68, 87, 104, 106, 117, 140, 178, 229, 251, 272, 287, 302, 308, 346], "ζ = 3/8*": [76, 79, 93, 107, 108, 118, 154, 210, 236, 237, 266, 292, 308, 328, 337], "ζ = 1/2": [80, 84, 93, 109, 111, 119, 174, 220, 222, 242, 264, 295, 309, 327, 341]}, "(0, 0, ζ)": {"ζ = 0": [0, 0, 0, 106, 106, 113, 150, 150, 220, 269, 280, 280, 282, 282, 356], "ζ = 1/4*": [26, 26, 39, 105, 105, 115, 149, 149, 223, 269, 279, 279, 286, 286, 351], "ζ = 1/2": [48, 48, 72, 104, 104, 120, 146, 146, 230, 269, 279, 279, 290, 290, 341], "ζ = 3/4*": [63, 63, 92, 101, 101, 124, 143, 143, 237, 270, 281, 281, 293, 293, 330], "ζ = 1": [68, 68, 98, 100, 100, 125, 142, 142, 240, 271, 282, 282, 294, 294, 325]}}, "density_of_states": {"bin_width_cm-1": 20, "percent_of_modes": [0, 1, 2, 9, 8, 20, 4, 3, 2, 2, 1, 7, 4, 9, 13, 6, 7, 2]}, "mean_frequency_cm-1": 191, "mean_frequency_by_element_cm-1": {"Sr": 113, "Au": 93, "Si": 250}, "debye_temperature_of_the_mean_frequency_K": 367, "widest_gap_cm-1": 0, "zero_point_energy_meV_per_atom": 35.6, "vibrational_free_energy_meV_per_atom": {"50 K": 35, "100 K": 31, "200 K": 14, "298 K": -14, "600 K": -142, "1000 K": -370}, "vibrational_entropy_J_per_K_mol_atoms": {"50 K": 3.4, "100 K": 10.5, "200 K": 22.9, "298 K": 31.6, "600 K": 48.3, "1000 K": 60.9}, "isochoric_heat_capacity_J_per_K_mol_atoms": {"50 K": 6.8, "100 K": 14.2, "200 K": 20.9, "298 K": 22.9, "600 K": 24.4, "1000 K": 24.7}, "isochoric_specific_heat_at_298_K_J_per_g_K": 0.311, "mean_on_site_force_constant_N_per_m": {"Sr": 73, "Au": 125, "Si": 112}, "rms_displacement_along_one_axis_at_298_K_Å": {"Sr": 0.093, "Au": 0.083, "Si": 0.091}, "rms_displacement_along_one_axis_at_0_K_Å": {"Sr": 0.043, "Au": 0.033, "Si": 0.053}, "rms_displacement_by_axis_at_298_K_Å": {"Sr": {"c": 0.093, "perpendicular to c": 0.093}, "Au": {"c": 0.084, "perpendicular to c": 0.082}, "Si": {"c": 0.083, "perpendicular to c": 0.095}}}, "measured": ["Measured: Debye temperature 410 K (polycrystal, calorimetric, low-temperature specific heat)."], "structure": {"cell": {"a": 4.42, "c": 9.936}, "sites": [["Sr", "2a", 0, 0, 0], ["Au", "2a", 0, 0, 0.3656], ["Si", "2a", 0, 0, 0.6195], ["Si", "4b", 0, 0.5, 0.2431]], "relaxed_in": "r²SCAN", "starting_structure": "a calculated one from the Materials Project"}, "ground_state": {"method": "r²SCAN", "program": "dft", "energy_above_hull_meV_per_atom": 77, "magnetic_order": "none"}, "notes_on_the_results": {"notes": ["The zone's boundary is listed only where a wave doubles the cell. The softest mode there has 84% of its kinetic energy on Au, and moves the atoms mostly perpendicular to c. Au moves furthest.", "The spectrum has no gap wider than 6 cm⁻¹."]}, "run_times": {"this_property": ["r²SCAN single point (5 atoms, 1,024 k-points): 15 s on 4 vCPUs (AMD EPYC).", "r²SCAN single point, 58 runs: from 12 s (5 atoms, 1,024 k-points) to 84 s (20 atoms, 256 k-points) on 16 vCPUs, summing to 32 min.", "phonopy, phonon spectrum and thermal properties from given force constants (5 atoms): 2 s on 4 vCPUs (AMD EPYC).", "phonopy, phonon density of states from given force constants (5 atoms): 2 s on 4 vCPUs (AMD EPYC).", "phonopy, phonon dispersion from given force constants (5 atoms): 2 s on 4 vCPUs (AMD EPYC).", "Together these used 8.5 vCPU-hours."]}}